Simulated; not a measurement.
{"material": "amorphous La₂Hf₂O₇", "defect": "interstitial Ag", "method": "These results are calculated by density functional theory, in the hybrid HSE06 unless a key names another functional. The film is modelled by 6 periodic cells, with no surface, which were chosen from 8 for a low energy and a wide gap. First the learned potential PET-MAD-S 1.6 quenched them from the melt at about 80 K/ps, with springs to keep hot anions from pairing. r²SCAN then aged each by keeping whichever of over 100 local disturbances lowered it, and r²SCAN+rVV10 relaxed it to zero stress. Plain r²SCAN then relaxed its atoms once more. Each site is a random hollow of a cell. The film only relaxes about the defect, and isn't melted or annealed with it, so an impurity that was there during growth may be bonded otherwise. The search can move the defect by a bond or more, and to another place at each charge. Our plane-wave PAW DFT code relaxed each charge at fixed volume and spin, first in r²SCAN (500 eV) from distorted starts and from the neighbouring charges' structures, and then in HSE06 (450 eV) from the best of those, at Γ. Spin–orbit coupling and zero-point motion are left out. Charged cells have Kumagai and Oba's correction, and vertical levels that of Gake et al., both in our own code, with the film's dielectric constants from perturbation theory in r²SCAN, at Γ in one to three of its cells.", "known_error": "In our tests, mostly on vacancies, H and main-group guests in oxides and nitrides, a site's thermodynamic level in HSE06 moved by 0.05 eV in VASP at the same structures (root mean square), by 0.2 in a cell four times as large, and by 0.2 with 60% more starts, which moved a mean of six sites by 0.1. Most hardly moved, and a few by 1 eV or more. Those starts moved HSE06's vertical levels by 0.4 eV, and formation energies in both HSE06 and r²SCAN by 0.2, apart from two sites in Si₃N₄. Where we compared them, HSE06's gaps of such cells lay from about 1.5 eV under measured ones (SiO₂ and AlN) to about 1 over (Nb₂O₅), so whether a level near an edge is in a real film's gap isn't settled.", "check_against_measurements": "In HSE06, eleven vertical levels in amorphous oxides were 0.9 eV from measured absorption, photoemission and detrapping energies (root mean square), which misses our bar of 0.6, though an absorption also has the attraction that these leave out. The error in a change was 1.2 eV, against 2.1 for predicting none. HSE06's thermodynamic levels in two silicate glasses failed against redox potentials in melts: under 80% of pairs were in order, and changes were worse than predicting none. A melt compensates each charge and these cells don't, and the errors follow the defect's charge, by about 1 eV for each unit.", "definitions": "A level is the Fermi level at which two relaxed charges are equal in energy, whatever barrier lies between them. A vertical level keeps the atoms of its first charge, and has no attraction between electron and hole. Each method's edges are its own highest filled and lowest empty levels of the same cell with nothing added. They can be tail states, and they and the film's own traps can lie on the miscoordinated atoms that a fast quench leaves. U is the level at which a charge gains an electron less that at which it loses one. It is given only at sites where every carrier is on or beside the defect, and the spin on the Ag changes in both steps with no bond between anions made or broken, so its mean needn't be the difference of the mean levels. A carrier counts as spread if under about half of it lies in a sphere of 15 atoms' volume. So small a cell can't hold a shallow, hydrogen-like state. A state with no unpaired electron is spin-restricted. Each method has its own state of each charge, which is the lowest that it found, except that one with a spread carrier has to be 0.7 eV lower to count, and one with a carrier trapped elsewhere 0.5 eV. Charges that weren't tried can be lower, as the film itself can trap further carriers. A bond is any contact within 0.45 Å of the covalent radii's sum that no third atom bridges at over 80°. Formation energies have the Fermi level at the method's own valence edge, and exchange atoms with fcc Ag. They leave out what the glass itself gained, where undoing the defect shows a gain. If the Ag held all the change, its formal valence would be the charge. An atom's spin or share is that in its Voronoi cell.", "charges_tried": ["+3", "+2", "+1", "0", "−1"], "site": "5 of 6", "place_angstrom": [6.49, 11.14, 4.66], "the_host_cells_atoms_by_number_of_bonds_in_r2scan": {"Hf": {"5": 2, "6": 14, "7": 4}, "La": {"5": 2, "6": 7, "7": 5, "8": 5, "9": 1}, "O": {"3": 24, "4": 44, "5": 2}}, "structure_before_relaxing_made_from_the_r2scan_host": {"lattice_angstrom": [[11.899, -0.365, -0.231], [-0.368, 11.691, 0.046], [-0.236, 0.042, 11.936]], "positions_angstrom": {"Hf1": [4.36, 4.83, 10.42], "Hf2": [-0.36, 4.42, 7.81], "Hf3": [10.73, 1.44, 4.86], "Hf4": [8.72, 1.17, 11.61], "Hf5": [6.65, 6.74, 0.29], "Hf6": [11.74, 10.72, 6.38], "Hf7": [5.4, 2.03, 7.09], "Hf8": [2.79, 7.73, 11.57], "Hf9": [5.61, 8.45, 5.95], "Hf10": [6.0, 10.25, 0.56], "Hf11": [6.5, 5.55, 7.18], "Hf12": [2.76, 11.02, 0.64], "Hf13": [8.7, 8.66, 7.18], "Hf14": [7.12, 3.21, 9.58], "Hf15": [0.74, 11.74, 2.92], "Hf16": [0.23, 8.79, 0.29], "Hf17": [10.09, 6.16, 1.78], "Hf18": [4.62, 1.49, 10.52], "Hf19": [5.5, 7.94, 9.35], "Hf20": [1.85, 5.92, 2.36], "La21": [-0.14, 8.06, 8.84], "La22": [0.71, 4.79, 11.11], "La23": [3.4, 2.8, 1.83], "La24": [7.31, 3.71, 1.19], "La25": [11.99, 7.3, 4.8], "La26": [2.93, 6.33, 7.58], "La27": [9.12, 5.72, 10.31], "La28": [10.98, 2.93, 1.85], "La29": [7.02, 1.03, 3.57], "La30": [3.44, -0.05, 5.24], "La31": [1.87, 1.81, 8.21], "La32": [3.19, 10.28, 8.99], "La33": [7.8, 8.74, 3.3], "La34": [9.36, 0.71, 7.9], "La35": [5.45, 5.25, 4.05], "La36": [9.36, 4.45, 4.96], "La37": [8.66, 9.44, 10.55], "La38": [0.07, 0.48, 10.92], "La39": [1.88, 3.38, 5.0], "La40": [3.7, 8.69, 3.12], "O41": [1.29, 7.78, 7.06], "O42": [9.64, 0.12, 10.1], "O43": [6.62, 1.69, 10.95], "O44": [0.68, 1.42, 6.04], "O45": [7.0, 8.5, 1.05], "O46": [8.78, 3.09, 10.68], "O47": [7.85, 4.75, 8.45], "O48": [10.32, 2.72, 6.73], "O49": [5.09, 5.92, 8.73], "O50": [0.65, 10.6, 4.66], "O51": [2.71, 0.61, 10.42], "O52": [10.71, 8.88, 6.57], "O53": [8.85, 2.06, 4.51], "O54": [3.42, 2.11, 6.47], "O55": [6.28, 10.62, 2.55], "O56": [11.52, 3.2, 4.21], "O57": [5.49, 9.63, 10.47], "O58": [7.5, 9.18, 5.56], "O59": [4.84, 6.54, 6.11], "O60": [4.14, 9.15, 0.79], "O61": [2.59, 5.08, 9.62], "O62": [9.22, 4.46, 2.61], "O63": [2.23, 7.07, 4.05], "O64": [4.69, 6.82, 11.15], "O65": [7.81, 10.96, 0.09], "O66": [1.83, 11.06, 7.26], "O67": [4.22, 9.64, 5.16], "O68": [-0.05, 6.1, 2.98], "O69": [11.06, 9.44, 10.42], "O70": [7.27, 1.94, 8.03], "O71": [8.5, 1.77, 1.54], "O72": [8.41, 5.88, 0.6], "O73": [2.38, 1.5, 3.67], "O74": [8.27, 10.13, 8.27], "O75": [9.85, 11.44, 5.93], "O76": [7.48, 5.72, 5.44], "O77": [6.91, 7.59, 7.59], "O78": [1.32, 3.99, 1.63], "O79": [6.42, 4.71, 10.98], "O80": [11.2, 5.35, 9.08], "O81": [2.66, 5.85, 12.44], "O82": [10.92, 1.37, 0.15], "O83": [5.02, 3.19, 9.2], "O84": [7.24, 7.44, 10.39], "O85": [5.66, 3.89, 6.37], "O86": [4.77, 9.0, 7.75], "O87": [11.01, 5.53, 6.2], "O88": [10.32, 7.76, 0.46], "O89": [5.79, 7.75, 3.93], "O90": [1.85, 9.72, 11.23], "O91": [11.32, 0.68, 3.07], "O92": [0.34, 10.52, 1.32], "O93": [1.78, 7.91, 1.48], "O94": [3.21, 4.65, 3.4], "O95": [5.77, 2.87, 2.82], "O96": [1.49, 4.3, 7.12], "O97": [9.46, 7.66, 8.78], "O98": [2.02, 0.97, 1.05], "O99": [0.25, 3.07, 9.37], "O100": [-0.05, 0.22, 8.43], "O101": [5.94, 5.64, 1.81], "O102": [0.79, 7.34, 10.96], "O103": [4.95, 0.15, 0.26], "O104": [3.96, 3.14, 11.55], "O105": [9.7, 7.32, 3.42], "O106": [10.92, 4.94, 0.22], "O107": [3.21, 7.97, 9.54], "O108": [2.75, 10.79, 2.68], "O109": [4.66, 0.71, 8.61], "O110": [5.71, 0.85, 5.55], "Ag111": [6.49, 11.14, 4.66]}}, "gap_in_hse06_ev": 5.45, "gap_in_r2scan_ev": 4.37, "levels": [{"charges": "+3/+2", "above_valence_edge_in_hse06_ev": 0.75, "below_conduction_edge_in_hse06_ev": 4.7, "above_valence_edge_in_r2scan_ev": 0.25}, {"charges": "+2/+1", "above_valence_edge_in_hse06_ev": 1.21, "below_conduction_edge_in_hse06_ev": 4.24, "above_valence_edge_in_r2scan_ev": 0.68}, {"charges": "+1/0", "above_valence_edge_in_hse06_ev": 4.72, "below_conduction_edge_in_hse06_ev": 0.73, "above_valence_edge_in_r2scan_ev": 3.89}, {"charges": "0/−1", "above_valence_edge_in_hse06_ev": 4.04, "below_conduction_edge_in_hse06_ev": 1.41, "above_valence_edge_in_r2scan_ev": 3.23}, {"charges": "+1/−1", "above_valence_edge_in_hse06_ev": 4.38, "below_conduction_edge_in_hse06_ev": 1.07, "above_valence_edge_in_r2scan_ev": 3.56}], "vertical_levels": [{"from_charge": "+3", "to_charge": "+2", "above_valence_edge_in_hse06_ev": 2.08, "below_conduction_edge_in_hse06_ev": 3.37}, {"from_charge": "+2", "to_charge": "+3", "above_valence_edge_in_hse06_ev": -0.4, "below_conduction_edge_in_hse06_ev": 5.85, "notes_on_hse06": ["Here it lies within the valence band."]}, {"from_charge": "+2", "to_charge": "+1", "above_valence_edge_in_hse06_ev": 2.56, "below_conduction_edge_in_hse06_ev": 2.89}, {"from_charge": "+1", "to_charge": "+2", "above_valence_edge_in_hse06_ev": 0.01, "below_conduction_edge_in_hse06_ev": 5.44}, {"from_charge": "0", "to_charge": "+1", "above_valence_edge_in_hse06_ev": 3.2, "below_conduction_edge_in_hse06_ev": 2.25}, {"from_charge": "0", "to_charge": "−1", "above_valence_edge_in_hse06_ev": 5.08, "below_conduction_edge_in_hse06_ev": 0.37}, {"from_charge": "−1", "to_charge": "0", "above_valence_edge_in_hse06_ev": 2.83, "below_conduction_edge_in_hse06_ev": 2.62}], "u_by_charge_in_hse06_ev": {"+2": 0.46, "+1": 3.51, "0": -0.68}, "states_in_hse06": [{"charge": "+3", "unpaired_electrons": 0, "carriers": "on or beside the defect", "lowest_of_the_charges_tried_at_fermi_levels": "below 0.75 eV", "formation_energy_in_r2scan_ev": -2.19, "correction_included_in_hse06_ev": 1.28, "bonds_of_the_added_Ag": "O at 1.95, O at 2.01, O at 2.04, O at 2.06 Å", "other_minima": [{"uncorrected_energy_over_this_in_hse06_ev": 0.05, "unpaired_electrons": 2, "carriers": "some trapped elsewhere in the film"}], "unpaired_electrons_tried_in_either_method": [0, 2], "starts": {"HSE06": 2, "r²SCAN": 18}, "largest_force_ev_per_angstrom": 0.042, "relaxed_positions_of_atoms_that_moved_over_0.15_angstrom": {"Hf2": [-0.43, 4.58, 7.69], "Hf4": [8.85, 1.11, 11.59], "Hf7": [5.3, 2.11, 7.01], "Hf12": [2.83, 10.82, 0.88], "Hf13": [8.68, 8.86, 7.24], "Hf14": [7.17, 3.04, 9.52], "La31": [1.77, 1.99, 8.23], "La32": [3.03, 10.28, 8.99], "La34": [9.82, 1.04, 8.18], "La37": [8.76, 9.38, 10.74], "La38": [0.23, 0.36, 11.05], "La40": [3.71, 8.58, 3.25], "O42": [9.83, -0.09, 10.22], "O45": [7.16, 8.55, 1.14], "O46": [8.98, 2.68, 10.19], "O47": [7.84, 4.59, 8.33], "O48": [10.25, 2.87, 6.62], "O51": [2.79, 0.78, 10.07], "O57": [5.67, 9.55, 10.62], "O60": [4.26, 9.07, 0.92], "O61": [2.67, 4.89, 9.6], "O67": [4.13, 9.54, 5.34], "O68": [-0.05, 6.14, 2.81], "O70": [7.24, 1.51, 8.02], "O71": [8.61, 1.91, 1.41], "O74": [8.07, 10.38, 8.3], "O75": [9.83, 11.6, 6.1], "O79": [6.57, 4.5, 10.85], "O83": [5.03, 3.01, 9.11], "O86": [5.23, 9.51, 7.94], "O87": [10.94, 5.65, 6.08], "O97": [9.39, 7.83, 8.84], "O98": [2.18, 0.86, 1.02], "O99": [0.02, 3.16, 9.2], "O104": [4.17, 3.1, 11.61], "O106": [10.82, 4.92, 0.08], "O107": [3.42, 8.01, 9.46], "O108": [2.77, 10.68, 2.88], "O109": [4.91, 0.44, 8.54], "Ag111": [6.25, 11.25, 8.26]}}, {"charge": "+2", "unpaired_electrons": 1, "carriers": "on or beside the defect", "lowest_of_the_charges_tried_at_fermi_levels": "above 0.75 eV and below 1.21 eV", "formation_energy_in_r2scan_ev": -1.94, "correction_included_in_hse06_ev": 0.71, "bonds_of_the_added_Ag": "O at 2.07, O at 2.10, O at 2.27, O at 2.28 Å", "atoms_with_most_spin": [{"atom": "Ag111", "spin": 0.47}, {"atom": "O109", "spin": 0.17, "from_the_added_atom_angstrom": 2.1, "bonds": "Ag at 2.07, Hf at 2.18, Hf at 2.28, La at 2.42 Å"}, {"atom": "O70", "spin": 0.14, "from_the_added_atom_angstrom": 2.3, "bonds": "Hf at 2.07, Hf at 2.18, Ag at 2.28, La at 2.60 Å"}, {"atom": "O86", "spin": 0.1, "from_the_added_atom_angstrom": 2.3, "bonds": "Hf at 2.10, Hf at 2.16, Ag at 2.27, La at 2.49 Å"}], "unpaired_electrons_tried_in_either_method": [1], "starts": {"HSE06": 2, "r²SCAN": 13}, "largest_force_ev_per_angstrom": 0.013, "relaxed_positions_of_atoms_that_moved_over_0.15_angstrom": {"Hf2": [-0.41, 4.55, 7.71], "Hf12": [2.83, 10.84, 0.86], "Hf14": [7.18, 3.08, 9.51], "La31": [1.79, 1.95, 8.24], "La34": [9.76, 0.99, 8.15], "La37": [8.78, 9.4, 10.68], "La38": [0.23, 0.39, 11.05], "La40": [3.71, 8.58, 3.23], "O42": [9.83, -0.05, 10.21], "O46": [8.97, 2.72, 10.22], "O48": [10.27, 2.84, 6.63], "O51": [2.74, 0.8, 10.16], "O60": [4.24, 9.09, 0.9], "O61": [2.66, 4.92, 9.61], "O70": [7.26, 1.67, 7.99], "O71": [8.61, 1.89, 1.43], "O74": [8.19, 10.28, 8.34], "O75": [9.85, 11.57, 6.08], "O79": [6.55, 4.57, 10.87], "O86": [5.07, 9.33, 7.87], "O87": [10.94, 5.62, 6.09], "O98": [2.16, 0.87, 1.05], "O99": [0.06, 3.15, 9.23], "O104": [4.15, 3.12, 11.61], "O108": [2.77, 10.69, 2.86], "O109": [4.88, 0.5, 8.62], "Ag111": [6.3, 11.19, 8.35]}}, {"charge": "+1", "unpaired_electrons": 0, "carriers": "on or beside the defect", "lowest_of_the_charges_tried_at_fermi_levels": "above 1.21 eV and below 4.38 eV", "formation_energy_in_r2scan_ev": -1.26, "correction_included_in_hse06_ev": 0.29, "bonds_of_the_added_Ag": "O at 2.18, O at 2.25, O at 2.53 Å", "unpaired_electrons_tried_in_either_method": [0, 2], "starts": {"HSE06": 1, "r²SCAN": 13}, "largest_force_ev_per_angstrom": 0.038, "relaxed_positions_of_atoms_that_moved_over_0.15_angstrom": {"Hf12": [2.79, 10.9, 0.8], "La34": [9.6, 0.86, 8.01], "O46": [8.84, 2.99, 10.55], "O51": [2.68, 0.76, 10.23], "O99": [0.14, 3.14, 9.29], "O109": [4.82, 0.59, 8.63], "Ag111": [6.3, 11.02, 8.5]}}, {"charge": "0", "unpaired_electrons": 1, "carriers": "on or beside the defect", "formation_energy_in_r2scan_ev": 2.63, "bonds_of_the_added_Ag": "O at 2.41, Hf at 3.05, Hf at 3.10 Å", "atoms_with_most_spin": [{"atom": "Ag111", "spin": 0.41}], "unpaired_electrons_tried_in_either_method": [1], "starts": {"HSE06": 1, "r²SCAN": 21}, "largest_force_ev_per_angstrom": 0.018, "relaxed_positions_of_atoms_that_moved_over_0.15_angstrom": {"La34": [9.51, 0.8, 7.95], "O86": [4.51, 8.66, 7.71], "O110": [5.66, 0.99, 5.45], "Ag111": [6.15, 10.93, 7.66]}}, {"charge": "−1", "unpaired_electrons": 0, "carriers": "on or beside the defect", "lowest_of_the_charges_tried_at_fermi_levels": "above 4.38 eV", "formation_energy_in_r2scan_ev": 5.86, "correction_included_in_hse06_ev": -0.18, "bonds_of_the_added_Ag": "O at 2.56, Hf at 2.92, Hf at 3.01, La at 3.17 Å", "other_minima": [{"uncorrected_energy_over_this_in_hse06_ev": 0.17, "unpaired_electrons": 0}], "unpaired_electrons_tried_in_either_method": [0], "starts": {"HSE06": 2, "r²SCAN": 21}, "largest_force_ev_per_angstrom": 0.035, "relaxed_positions_of_atoms_that_moved_over_0.15_angstrom": {"Hf16": [0.17, 8.81, 0.44], "La21": [0.01, 8.09, 8.95], "La32": [3.37, 10.28, 8.89], "O51": [2.75, 0.53, 10.57], "O58": [7.62, 9.01, 5.54], "O64": [4.66, 6.95, 11.06], "O74": [8.44, 10.12, 8.27], "O86": [4.47, 8.48, 7.75], "O90": [1.68, 9.75, 11.45], "O92": [0.0, 10.4, 1.61], "O98": [1.91, 0.85, 1.09], "O102": [0.65, 7.3, 11.12], "O104": [3.8, 3.17, 11.57], "O107": [2.68, 8.09, 9.56], "O109": [4.43, 0.94, 8.67], "O110": [5.58, 1.14, 5.26], "Ag111": [6.14, 10.92, 7.47]}}]}